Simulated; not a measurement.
{"formula": "Ta4AlC3", "space_group": "P6_3/mmc", "property": "the optical frequencies, with the atoms that move in each", "method": {"name": "lattice dynamics at Γ, starting from the crystal as relaxed in r²SCAN+D4", "program": "our DFT code", "run_in": "r²SCAN+D4", "as_run": ["Our DFT code calculated the vibrations at Γ from displacements in r²SCAN+D4, for the relaxed crystal."], "in_general": "The harmonic frequencies at the zone centre of the primitive cell are calculated in the ground state's own method and magnetic order, for a metal or an insulator. They leave out the longitudinal shift, anharmonicity and the rest of the zone, so they can't show that a crystal is stable. Against 15 or more crystals' measurements, r²SCAN's and HSE06's highest frequency was typically 2 or 3% off, more if soft. Our DFT code gives the force constants, or VASP the forces on displaced atoms, from which our own scripts take them. The scripts impose the crystal's symmetry and the acoustic sum rule, and find the modes.", "caveats": ["Two forms have this group. This is β, with some Ta in trigonal prisms of C, and α is calculated apart."]}, "notes": ["Our DFT code calculated the vibrations at Γ from displacements in r²SCAN+D4, for the relaxed crystal."], "structure": {"cell": {"a": 3.084, "c": 24.576}, "sites": [["Ta", "4f", "1/3", "2/3", 0.0547], ["Ta", "4f", "1/3", "2/3", 0.6594], ["Al", "2c", "1/3", "2/3", 0.25], ["C", "2a", 0, 0, 0], ["C", "4e", 0, 0, 0.1104]], "relaxed_in": "r²SCAN+D4", "starting_structure": "a calculated one from the Materials Project"}, "values": {"lowest_optical_vibration_at_Γ_in_cm⁻¹": 42, "highest_vibration_at_Γ_without_the_longitudinal_shift_in_cm⁻¹": 718}, "notes_on_the_results": {"notes": ["Optical vibrations at Γ in cm⁻¹, each with the element that has the largest share of its kinetic energy: 42 (×2, 95% Ta), 46 (×2, 92% Ta), 63 (95% Ta), 72 (×2, 97% Ta), 96 (×2, 95% Ta), 98 (92% Ta), 106 (×2, 99% Ta), 127 (×2, 98% Ta), 130 (98% Ta), 130 (×2, 100% Ta), 166 (96% Ta), 184 (99% Ta), 190 (×2, 93% Al), 190 (×2, 93% Al), 206 (99% Ta), 212 (100% Ta), 350 (93% Al), 352 (93% Al), 553 (95% C), 557 (95% C), 563 (×2, 96% C), 563 (×2, 96% C), 626 (×2, 98% C), 626 (×2, 98% C), 638 (×2, 97% C), 639 (×2, 97% C), 651 (98% C), 652 (98% C), 717 (99% C), 718 (99% C).", "Each element's frequency in cm⁻¹, if one of its atoms moved in every primitive cell, all in step, with the other atoms held, as a root mean square over sites and directions: Ta 146, Al 248 and C 613. That leaves out the forces between an atom and its own copies, the nearest 3.1 Å away, so an atom that moved alone could be far faster. The root mean square of all the frequencies at Γ, with the three acoustic ones as zero, is 399 cm⁻¹."]}, "run_times": {"this_calculation": ["Our DFT code, r²SCAN+D4 finite-difference Γ-point phonons with their ground state (16 atoms, 512 k-points): 97 s on 16 vCPUs (AMD EPYC)."]}}